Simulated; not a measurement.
{"material": "amorphous Ge₉As₅Sb₅Se₈₁", "nominal_atomic_percent": {"As": 5.0, "Ge": 9.0, "Sb": 5.0, "Se": 81.0}, "how_its_cells_were_made": "A learned potential (a NEP) cooled 6 melts of about 100 atoms (starting temperature 1200 K) at 0.7 K/ps, under 0.3 GPa, and another, PET-MAD, annealed them. VASP, in r²SCAN+rVV10 without spin, then relaxed each glass's atoms and volume at 0 K. The melts were cooled under a load, which was chosen to bring six trial glasses near their measured densities. So fast a quench leaves more disorder than a real glass has, and the composition may really crystallise or unmix.", "cell": "Number 1 of 6. One cell's values scatter about the glass's.", "atoms_in_the_cell": {"As": 5, "Ge": 9, "Sb": 5, "Se": 81}, "structure": {"method": "A learned potential's quench, last relaxed in r²SCAN+rVV10 by our DFT code.", "cubic_cell_side_angstrom": 14.469, "positions_angstrom": {"As": [[8.17, 12.16, 8.83], [3.43, 5.09, 8.01], [12.81, 9.08, 7.82], [7.05, 7.6, 8.26], [0.11, 1.05, 13.0]], "Ge": [[12.73, 4.99, 1.46], [1.62, 10.25, 4.65], [0.13, 12.6, 0.32], [6.24, 2.04, 3.3], [4.78, 9.97, 2.78], [9.22, 5.5, 2.02], [8.41, 0.35, 7.11], [2.08, 2.95, 10.67], [4.73, 6.45, 12.92]], "Sb": [[7.17, 8.75, 4.87], [10.94, 8.0, 3.38], [6.48, 9.57, 12.76], [12.59, 11.76, 4.13], [12.11, 5.62, 8.92]], "Se": [[2.24, 5.78, 3.37], [13.11, 6.04, 13.77], [8.69, 13.97, 13.15], [3.21, 3.39, 6.3], [1.22, 7.19, 6.42], [13.63, 13.42, 7.85], [1.77, 7.95, 11.55], [11.59, 8.98, 13.23], [5.33, 12.86, 12.07], [5.08, 12.99, 9.62], [13.81, 9.54, 4.8], [2.48, 9.27, 13.33], [1.44, 4.78, 9.3], [2.94, 8.73, 5.92], [1.47, 5.23, 1.2], [11.18, 5.44, 12.63], [11.69, 13.77, 9.14], [1.45, 12.52, 5.46], [3.94, 7.34, 10.85], [4.38, 0.02, 5.31], [8.34, 9.39, 7.27], [5.35, 10.66, 4.97], [6.36, 0.19, 13.02], [7.19, 4.58, 1.12], [11.64, 7.21, 6.89], [11.38, 3.54, 7.52], [9.76, 7.58, 1.06], [1.67, 1.84, 7.13], [4.07, 2.75, 2.7], [4.55, 4.08, 13.28], [10.41, 14.0, 2.47], [13.22, 9.59, 11.62], [6.17, 14.2, 3.83], [10.21, 11.3, 5.27], [6.85, 2.13, 6.94], [12.27, 3.46, 11.71], [8.32, 5.59, 8.02], [0.02, 3.41, 1.65], [4.44, 5.11, 3.0], [0.43, 7.97, 8.47], [14.32, 1.9, 5.61], [13.02, 3.82, 5.83], [4.08, 1.98, 9.87], [0.18, 11.51, 8.79], [7.64, 2.28, 1.38], [2.37, 0.55, 13.82], [9.67, 5.77, 9.93], [2.25, 3.77, 12.95], [1.6, 11.97, 10.63], [7.3, 3.37, 5.02], [11.81, 10.8, 1.78], [3.46, 7.55, 0.18], [12.18, 0.62, 1.37], [3.65, 11.16, 9.77], [0.36, 1.32, 10.59], [2.43, 10.08, 2.42], [11.82, 8.58, 9.98], [2.41, 12.69, 14.21], [13.53, 13.35, 12.81], [14.01, 10.39, 0.99], [5.83, 6.97, 6.33], [10.75, 3.74, 1.6], [10.12, 10.78, 12.98], [9.69, 1.16, 4.01], [7.45, 12.73, 6.59], [13.15, 6.61, 3.11], [7.51, 10.73, 0.37], [7.04, 7.0, 12.97], [2.5, 13.96, 3.97], [5.09, 4.05, 9.45], [5.98, 7.94, 2.59], [8.33, 0.06, 9.48], [9.24, 6.15, 4.32], [8.92, 10.51, 3.51], [10.59, 11.71, 8.72], [10.57, 0.6, 6.13], [5.39, 11.49, 1.05], [8.62, 10.03, 11.34], [14.19, 14.16, 2.11], [9.82, 1.49, 13.11], [10.59, 2.14, 10.86]]}}, "density": {"method": "The volume that VASP's r²SCAN+rVV10 gave after the learned potential's quench.", "known_error": "It was about 4% under the measured density in 32 chalcogenide glasses and films.", "g_per_cm3": 4.4}, "thermal_conductivity": {"method": "Calculated by the harmonic theory of Allen and Feldman, in r²SCAN+rVV10 without spin, by our plane-wave PAW DFT code. That relaxed the cell's atoms again at its volume, to 0.003 eV/Å, and found its force constants by perturbation theory, at 300 eV and Γ. They were interpolated to 4×4×4 wavevectors. The long-ranged forces of the Born charges are left out in this cell, where the filled and empty levels at that k-point, which may be a defect's, lie within 0.5 eV, and the levels there are smeared by 0.05 eV. A mode's diffusivity sums its couplings to the others by the heat flux, and we gave that sum's delta function a Gaussian's standard deviation of 0.36 meV, which is four spacings of the lower half of the modes. The modes have Bose–Einstein statistics, and the structure is frozen at every temperature. Anharmonicity, the long free paths of sound waves, any electrons' heat and a film's interfaces are left out.", "known_error": "It usually reads low, and it failed its check on changes. For about 35 chalcogenide glasses and films at room temperature, it gave a median of about 0.75 of the measured value, and 0.6 to 1.15 for eight in ten. Most bulk selenides read about 0.7, as did Ge₂Sb₂Te₅, the best-measured film, while one laboratory's films and two Te-rich glasses mostly read high. It followed the changes among bulk Ge–Ga–Se glasses, but among like tellurides it did worse than assuming none. Other temperatures are unchecked, and many such glasses soften or crystallise below 600 K.", "cautions": ["Some of these results are doubtful; see the notes after them."], "at_300_k_w_per_m_k": 0.131, "along_x_y_and_z_at_300_k_w_per_m_k": [0.163, 0.116, 0.115], "by_temperature_w_per_m_k": {"100 K": 0.122, "150 K": 0.128, "200 K": 0.13, "250 K": 0.131, "300 K": 0.131, "400 K": 0.132, "500 K": 0.132, "600 K": 0.132}, "notes_on_the_results": {"cautions": ["In this cell, some interpolated modes away from Γ are imaginary, and are left out."]}}, "run_times": ["r²SCAN+rVV10 relaxation, perturbation theory and Allen–Feldman sums in our DFT code (100 atoms): 1,180 s on 16 vCPUs (AMD EPYC)."]}